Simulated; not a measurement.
{"formula": "Ta2NbMoB4", "space_group": "Amm2", "property": "optical response and colour of a metal", "method": {"name": "r²SCAN", "program": "dft", "known_error": "In our tests on 21 metals, its reflectance near 633 nm missed the measured one by 4 percentage points in the median, but by 19 to 28 in copper, TiN and AuAl₂, and in an earlier test by 38 in VN."}, "notes": ["The spectrum is that of independent particles, without local fields or spin–orbit coupling. The free electrons' damping isn't calculated, but taken as 0.1 eV. The transitions between bands are smeared by 0.1 eV, and their lifetimes, which would smooth peaks and dips, are left out.", "A reflectance is a flat surface's at normal incidence, and the colour is that of its mirror reflection in daylight. They and ε are means over polarisations. The film is free-standing and has that mean ε, and the sunlight is AM1.5G. The sphere is far smaller than the wavelength, and a value for a range is a mean over photon energy.", "The lowest plasmon is taken as the first energy at which ε₁ rises through zero with an ε₂ under 2, or under 5 if that zero is sharp. The strongest peak of energy loss can lie far higher. Over 8 eV ε₁ often grazes zero, so the plasmon can be many eV wide, and another zero could have counted. Its energy hasn't been tested against measurement."], "structure": {"cell": {"a": 6.283, "b": 3.256, "c": 8.627}, "sites": [["Ta", "4c", 0.2527, 0, 0], ["Nb", "2a", 0, 0, 0.2914], ["Mo", "2b", 0.5, 0, 0.2908], ["B", "2a", 0, 0, 0.5858], ["B", "2b", 0.5, 0, 0.5875], ["B", "4c", 0.2518, 0, 0.7061]], "relaxed_in": "r²SCAN", "starting_structure": "a calculated one, made by putting other elements into a structure from the Materials Project or the Crystallography Open Database and relaxing it with the learned potential PET-OMat"}, "values": {"unscreened_plasma_energy_of_free_electrons_eV": 5.05, "least_unscreened_plasma_energy_over_polarisations_eV": 4.48, "polarisation_of_plasmon_and_onset": "along c", "lowest_plasmon_eV": 23.87, "interband_onset_eV": null, "reflectance_percent": {"450 nm": 45, "550 nm": 54, "633 nm": 57, "650 nm": 58}, "permittivity_at_633_nm": {"ε1": -1.3, "ε2": 23}, "interband_ε2": {"0.5 eV": 51, "0.75 eV": 37, "1 eV": 31, "1.25 eV": 29, "1.5 eV": 28, "2 eV": 22, "3 eV": 14, "5 eV": 14}, "plasmonic_quality_−ε1/ε2_at_633_nm": 0.06, "colour_CIELAB": {"L*": 78, "a*": 0, "b*": 9, "C*": 9}, "sunlight_absorbed_by_an_opaque_piece_percent": 41, "daylight_through_a_10_nm_film_percent": 23, "width_of_hyperbolic_range_eV": 0.0, "absorption_of_a_small_sphere_in_water_um2_per_um3": {"400 to 700 nm": 15, "700 to 1350 nm": 4.7}, "mean_interband_ε2_from_800_to_2500_nm": 33}, "ground_state": {"method": "r²SCAN", "program": "dft", "energy_above_hull_meV_per_atom": 2, "magnetic_order": "none"}, "notes_on_the_results": {"notes": ["The free electrons' plasma energy is 5.05 eV (5.1 along a, 4.5 along b and 5.5 along c). The plasmon is given for light polarised along c, where the crystal conducts best. That polarisation's ε₁ first rises through zero at 1.90 eV, but with an ε₂ of 21 that is too damped to count as a plasmon. The lowest zero that is sharp, or has little loss, is the plasmon at 23.87 eV.", "For light polarised along c, the ε₂ of the transitions between bands is already over 1 at 0.3 eV, the lowest energy that is looked at, so no onset is given. A clear window, in which it stays under 1 just above the plasmon, is looked for only where the plasmon lies under 5 eV.", "At 633 nm, by axis, ε is −7.3 + 22i along a, 2.8 + 25i along b and 0.40 + 21i along c. Depending on the polarisation, it reflects 62% along a, 56% along b and 54% along c, a contrast of 8 points.", "The absorption of a small sphere of it in water has no strong, clear peak between 0.5 and 5 eV, but rises to 34 μm² per μm³ by 5 eV. The sphere's plasmon needs ε₁ near −3.5 and a small ε₂.", "From 1.01 eV to 2.64 eV, ε₁ is negative for one polarisation and positive for another, and that is the widest of several such stretches. But to count as hyperbolic it has to be larger in size than ε₂ in both, and no such range is 0.05 eV wide. Within that stretch it comes nearest at 1.74 eV, where ε is −5.4 + 27i along a, 6.1 + 30i along b and −1.3 + 23i along c."]}, "run_times": {"this_property": ["r²SCAN single point with independent-particle optics (8 atoms, 750 k-points, 50 empty bands, k·p interpolation between the k-points): 8.7 min on 4 vCPUs (AMD EPYC)."]}}